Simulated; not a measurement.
{"formula": "Sc2Ru3Si5", "space_group": "Ibam", "property": "optical response and colour of a metal", "method": {"name": "r²SCAN", "program": "dft", "known_error": "In our tests on 21 metals, its reflectance near 633 nm missed the measured one by 4 percentage points in the median, but by 19 to 28 in copper, TiN and AuAl₂, and in an earlier test by 38 in VN."}, "notes": ["The spectrum is that of independent particles, without local fields or spin–orbit coupling. The free electrons' damping isn't calculated, but taken as 0.1 eV. The transitions between bands are smeared by 0.1 eV, and their lifetimes, which would smooth peaks and dips, are left out.", "A reflectance is a flat surface's at normal incidence, and the colour is that of its mirror reflection in daylight. They and ε are means over polarisations. The film is free-standing and has that mean ε, and the sunlight is AM1.5G. The sphere is far smaller than the wavelength, and a value for a range is a mean over photon energy.", "The lowest plasmon is taken as the first energy at which ε₁ rises through zero with an ε₂ under 2, or under 5 if that zero is sharp. The strongest peak of energy loss can lie far higher. Over 8 eV ε₁ often grazes zero, so the plasmon can be many eV wide, and another zero could have counted. Its energy hasn't been tested against measurement."], "structure": {"cell": {"a": 9.366, "b": 12.045, "c": 5.424}, "sites": [["Sc", "8j", 0.2321, 0.3617, 0], ["Ru", "4a", 0, 0, 0.25], ["Ru", "8j", 0.0907, 0.6477, 0], ["Si", "4b", 0.5, 0, 0.25], ["Si", "8g", 0, 0.2053, 0.25], ["Si", "8j", 0.1733, 0.0935, 0]], "relaxed_in": "r²SCAN", "starting_structure": "a guess, made by putting other elements into a known structure and scaling its cell"}, "values": {"unscreened_plasma_energy_of_free_electrons_eV": 1.6, "least_unscreened_plasma_energy_over_polarisations_eV": 0.92, "polarisation_of_plasmon_and_onset": "along c", "lowest_plasmon_eV": 20.08, "interband_onset_eV": null, "reflectance_percent": {"450 nm": 47, "550 nm": 44, "633 nm": 44, "650 nm": 44}, "permittivity_at_633_nm": {"ε1": 12, "ε2": 16}, "interband_ε2": {"0.5 eV": 29, "0.75 eV": 28, "1 eV": 24, "1.25 eV": 15, "1.5 eV": 16, "2 eV": 16, "3 eV": 16, "5 eV": 11}, "colour_CIELAB": {"L*": 73, "a*": 0, "b*": -2, "C*": 2}, "sunlight_absorbed_by_an_opaque_piece_percent": 53, "daylight_through_a_10_nm_film_percent": 25, "width_of_hyperbolic_range_eV": 0.0, "absorption_of_a_small_sphere_in_water_um2_per_um3": {"400 to 700 nm": 9.9, "700 to 1350 nm": 4.5}, "mean_interband_ε2_from_800_to_2500_nm": 21}, "ground_state": {"method": "r²SCAN", "program": "dft", "energy_above_hull_meV_per_atom": 32, "magnetic_order": "none"}, "notes_on_the_results": {"notes": ["The free electrons' plasma energy is 1.60 eV (1.6 along a, 0.9 along b and 2.1 along c). The plasmon is given for light polarised along c, where the crystal conducts best. That polarisation's ε₁ first rises through zero at 0.41 eV, but with an ε₂ of 32 that is too damped to count as a plasmon. The lowest zero that is sharp, or has little loss, is the plasmon at 20.08 eV.", "For light polarised along c, the ε₂ of the transitions between bands is already over 1 at 0.3 eV, the lowest energy that is looked at, so no onset is given. A clear window, in which it stays under 1 just above the plasmon, is looked for only where the plasmon lies under 5 eV.", "At 633 nm, depending on the polarisation, it reflects 40% along a, 50% along b and 42% along c, a contrast of 9 points by the unrounded values.", "The absorption of a small sphere of it in water has no strong, clear peak between 0.5 and 5 eV, but rises to 41 μm² per μm³ by 5 eV. The sphere's plasmon needs ε₁ near −3.5 and a small ε₂.", "From 5.09 eV to 5.80 eV, ε₁ is negative for one polarisation and positive for another, and that is the widest of several such stretches. But to count as hyperbolic it has to be larger in size than ε₂ in both, and no such range is 0.05 eV wide. Within that stretch it comes nearest at 5.44 eV, where ε is −0.04 + 9.9i along a, −0.98 + 10i along b and 1.8 + 11i along c."]}, "run_times": {"this_property": ["r²SCAN single point with independent-particle optics (20 atoms, 192 k-points, 96-point k-mesh for the optics, 234 bands, k·p interpolation between the k-points): 71 s on 16 vCPUs (AMD EPYC)."]}}